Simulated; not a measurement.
{"formula": "Pd5Au6Sn", "space_group": "Immm", "property": "band gap", "method": {"name": "HSE06, without phonons or spin–orbit coupling", "program": "dft", "known_error": "In our tests HSE06 closed several narrow gaps, of up to 0.3 eV, and an optical one of 0.75 eV. A zero can also be false where the real crystal has a lower symmetry."}, "values": {"band_gap_eV": 0.0, "band_gap_with_spin_orbit_eV": null}, "structure": {"cell": {"a": 4.107, "b": 8.182, "c": 11.899}, "sites": [["Pd", "2a", 0, 0, 0], ["Pd", "4i", 0, 0, 0.349], ["Pd", "4j", 0.5, 0, 0.1755], ["Au", "4h", 0, 0.2712, 0.5], ["Au", "8l", 0, 0.2404, 0.1692], ["Sn", "2d", 0.5, 0, 0.5]], "relaxed_in": "r²SCAN", "starting_structure": "a calculated one from the Alexandria database"}, "ground_state": {"method": "r²SCAN", "program": "dft", "energy_above_hull_meV_per_atom": 60, "band_gap_eV": 0.0, "band_gap_with_spin_orbit_eV": 0.0, "magnetic_order": "none"}, "notes_on_the_results": {"notes": ["HSE06 with spin–orbit coupling wasn't run, since so plain a metal would have no gap with it either."]}, "run_times": {"this_property": ["HSE06 single point with band energies (12 atoms, 128 k-points, bands at 8 k-points): 31 s on 16 vCPUs (AMD EPYC)."]}}